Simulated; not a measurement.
{"formula": "Zn2Ti3O8", "space_group": "P4_332", "property": "point defect", "of": {"defect": "O vacancy", "site": ["O", "24e", 0.1071, 0.1397, 0.3911]}, "method": {"name": "HSE06 supercell at one k-point, with the atoms held where r²SCAN left them after a search in PBEsol, and corrected for its size", "program": "VASP 6.6.1, with our DFT code for the band gap and the permittivities, and pydefect 0.10.1 for the correction", "known_error": "Seven anion vacancies' levels were 0.5 eV from measured ones on average."}, "notes": ["Charges from +2 to 0 were calculated, in a supercell of 104 atoms whose images lie 11.8 Å apart. There, at one mean-value k-point, away from Γ, VASP relaxed seven defect structures with PBEsol, and then, with r²SCAN, the best at each charge that the defect held. A relaxation stops, often at its first step in the second functional, once it is predicted to gain under 4 meV more in the first or 8 meV in the second, and that gain is counted. One that runs out of steps may have up to 50 meV left. The size correction (after Kumagai and Oba) uses a static permittivity of 23. Of two sites it is on the one that is lowest at a charge of +2, by 0.11 eV in PBEsol. Its other charges were started only there, and on another site its levels may differ.", "In such a compound of Ti, HSE06's gap may be too wide as well as too narrow, and the levels' depths err with it.", "The remaining notes are on the crystal's structure and ground state.", "In a wide-gap oxide of Ti, V, Nb, Ta, Mo or W, the gap in r²SCAN is typically 0 to 15% below the measured edge of absorption, by our tests."], "caution": "Some of these results are doubtful; see the notes after them.", "structure": {"cell": {"a": 8.375}, "sites": [["Zn", "8c", 0.2565, 0.2565, 0.2565], ["Ti", "12d", 0.125, 0.3628, 0.8872], ["O", "8c", 0.3916, 0.3916, 0.3916], ["O", "24e", 0.1071, 0.1397, 0.3911]], "relaxed_in": "r²SCAN", "starting_structure": "a calculated one from the Open Quantum Materials Database"}, "values": {"host_band_gap_eV": 4.42, "stable_charges": [2, 0], "further_charges_may_be_stable": true, "transition_levels": [{"charges": "+2/0", "above_valence_band_eV": 3.59, "below_conduction_band_eV": 0.83}]}, "ground_state": {"method": "r²SCAN", "program": "our DFT code", "energy_above_hull_meV_per_atom": 0, "magnetic_order": "none"}, "notes_on_the_results": {"notes": ["VASP then ran HSE06 on four of the defect's structures and on the perfect cell, with the atoms held. Those are the states that were stable in r²SCAN or might become so, and the hybrid hasn't tested any other charge. The valence-band top is the perfect cell's highest level, moved by r²SCAN's step from its k-point to the true top, and the gap of 4.4 eV is HSE06's by our DFT code.", "As the Fermi level rises through the gap, the defect's charge goes from +2 to 0. (+2/0) lies 3.59 eV above the valence-band top and 0.83 eV below the conduction-band bottom. It takes more than one electron at once (negative U), and there the charge +1 lies 0.20 eV higher. No negative state was found to be stable in the gap.", "Counting from the valence-band top, the study from r²SCAN's energies, in the same gap, has (+2/0) at 3.46 eV.", "At a charge of +2, its 2 nearest Ti (at first 1.86 to 1.99 Å away) move about 0.35 Å outwards, and its nearest Zn (at first 1.95 Å away) moves about 0.6 Å outwards. At a charge of 0, its 2 nearest Ti (at first 1.86 to 1.99 Å away) move about 0.1 Å outwards, and its nearest Zn (at first 1.95 Å away) moves about 0.5 Å inwards.", "No run was made at a negative charge, since the search stops where PBEsol shows no level of the defect's own for more electrons, so such a state isn't ruled out.", "The remaining notes are on the crystal's structure and ground state.", "Learned potentials relaxed some other structures of this formula and put them higher, and DFT didn't calculate them, so one may still be lower."]}, "run_times": {"this_property": ["Our DFT code, r²SCAN single point (52 atoms, 3×3×3 k-mesh): 46 s on 4 vCPUs (Intel Xeon Platinum 8259CL).", "Our DFT code, HSE06 single point with band energies (52 atoms, 3×3×3 k-mesh, bands at 1 k-point): 3.3 min on 32 vCPUs (AMD EPYC).", "Our DFT code, r²SCAN single point with band energies (52 atoms, 32 k-points, bands at 4 k-points): 13 s on 16 vCPUs (AMD EPYC).", "Our DFT code, r²SCAN DFPT Γ-point phonons, permittivity and Born charges with their ground state (52 atoms, 3×3×3 k-mesh, further k-points of its own for the field's response): 6.8 min on 4 vCPUs (AMD EPYC 9R45).", "pydefect, finite-size charge corrections, 14 runs: 1 to 3 s each on 4 vCPUs, summing to 29 s.", "Its runs, timed or not, include those on the perfect crystal, and the semilocal search for the defect's structures."]}}